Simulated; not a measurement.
{"material": "amorphous Ge₂₅Sn₁₂Te₆₃", "nominal_atomic_percent": {"Ge": 25.0, "Sn": 12.0, "Te": 63.0}, "how_its_cells_were_made": "A learned potential (a NEP) cooled 6 melts of about 100 atoms (starting temperature 1200 K) at 0.7 to 2.1 K/ps, under 0.3 GPa, and another, PET-MAD, annealed them. VASP, in r²SCAN+rVV10 without spin, then relaxed each glass's atoms and volume at 0 K. The melts were cooled under a load, which was chosen to bring six trial glasses near their measured densities. So fast a quench leaves more disorder than a real glass has, and the composition may really crystallise or unmix.", "cell": "Number 4 of 6. One cell's values scatter about the glass's.", "atoms_in_the_cell": {"Ge": 25, "Sn": 12, "Te": 63}, "structure": {"method": "A learned potential's quench, last relaxed in r²SCAN+rVV10 by our DFT code.", "cubic_cell_side_angstrom": 14.872, "positions_angstrom": {"Ge": [[2.64, 3.99, 11.58], [10.88, 7.11, 5.76], [4.26, 12.41, 8.06], [12.2, 3.59, 14.76], [5.09, 2.26, 4.96], [7.45, 0.2, 10.97], [12.48, 10.75, 1.03], [4.79, 5.79, 2.58], [0.88, 8.33, 6.73], [13.68, 0.11, 8.05], [2.93, 4.6, 5.81], [13.49, 4.24, 3.13], [0.75, 11.52, 9.19], [1.57, 7.94, 4.19], [14.22, 5.83, 10.11], [10.24, 7.87, 9.96], [3.62, 9.02, 10.4], [10.67, 1.17, 12.44], [7.65, 0.86, 2.55], [8.89, 11.78, 10.25], [3.44, 12.41, 11.73], [10.87, 7.84, 13.78], [10.28, 10.15, 1.93], [7.29, 8.81, 6.91], [0.69, 12.67, 2.45]], "Sn": [[0.78, 4.5, 14.79], [13.01, 10.92, 4.85], [3.51, 9.65, 1.49], [6.76, 11.34, 3.12], [5.19, 13.48, 14.08], [7.27, 8.35, 14.73], [12.64, 11.18, 13.16], [0.45, 4.21, 6.93], [4.06, 6.37, 13.72], [7.93, 5.08, 8.11], [11.18, 2.72, 5.83], [6.09, 3.0, 13.05]], "Te": [[1.54, 6.41, 8.51], [9.38, 9.85, 8.12], [12.86, 14.81, 13.98], [13.57, 1.77, 1.17], [10.08, 10.4, 4.48], [8.1, 6.75, 5.46], [8.29, 11.39, 0.73], [12.2, 0.45, 4.72], [3.87, 6.98, 5.3], [4.95, 4.94, 10.94], [4.99, 0.53, 11.5], [5.66, 7.51, 8.55], [2.73, 10.01, 7.9], [2.2, 14.18, 14.18], [5.91, 10.73, 5.82], [1.15, 11.62, 0.1], [10.93, 4.77, 3.96], [2.35, 6.49, 1.47], [13.44, 8.36, 13.42], [6.14, 8.42, 2.55], [1.75, 0.18, 2.24], [9.99, 7.59, 1.41], [13.13, 5.83, 1.0], [4.44, 12.37, 2.02], [1.13, 6.09, 12.25], [1.81, 0.75, 5.19], [3.25, 3.32, 3.43], [7.35, 3.16, 3.92], [1.39, 2.6, 9.81], [6.44, 5.35, 0.23], [14.62, 1.55, 12.02], [5.42, 11.13, 10.22], [12.48, 2.63, 8.37], [8.86, 13.87, 12.78], [11.57, 13.59, 7.03], [12.93, 12.9, 2.52], [2.35, 13.7, 9.6], [10.05, 0.86, 8.76], [4.82, 3.39, 7.28], [10.9, 5.8, 8.2], [9.9, 10.05, 12.8], [10.12, 0.9, 1.77], [7.6, 7.09, 10.57], [0.57, 13.36, 6.3], [12.62, 3.69, 12.14], [7.72, 13.81, 8.65], [8.53, 2.13, 6.53], [7.63, 13.91, 4.45], [13.81, 9.09, 2.56], [4.54, 9.29, 13.62], [3.19, 2.75, 13.87], [10.13, 5.72, 12.5], [13.38, 8.42, 10.34], [8.52, 2.61, 10.69], [1.49, 10.47, 11.62], [13.11, 14.19, 10.62], [14.44, 6.12, 4.85], [13.34, 9.0, 7.45], [5.7, 1.1, 0.89], [9.65, 2.78, 14.62], [11.57, 11.94, 9.62], [1.63, 11.36, 4.52], [4.78, 14.56, 5.09]]}}, "density": {"method": "The volume that VASP's r²SCAN+rVV10 gave after the learned potential's quench.", "known_error": "It was about 4% under the measured density in 32 chalcogenide glasses and films.", "g_per_cm3": 5.69}, "thermal_conductivity": {"method": "Calculated by the harmonic theory of Allen and Feldman, in r²SCAN+rVV10 without spin, by our plane-wave PAW DFT code. That relaxed the cell's atoms again at its volume, to 0.003 eV/Å, and found its force constants by perturbation theory, at 300 eV and Γ. They were interpolated to 4×4×4 wavevectors, with the long-ranged forces of the Born charges. A mode's diffusivity sums its couplings to the others by the heat flux, and we gave that sum's delta function a Gaussian's standard deviation of 0.29 meV, which is four spacings of the lower half of the modes. The modes have Bose–Einstein statistics, and the structure is frozen at every temperature. Anharmonicity, the long free paths of sound waves, any electrons' heat and a film's interfaces are left out.", "known_error": "It usually reads low, and it failed its check on changes. For about 35 chalcogenide glasses and films at room temperature, it gave a median of about 0.75 of the measured value, and 0.6 to 1.15 for eight in ten. Most bulk selenides read about 0.7, as did Ge₂Sb₂Te₅, the best-measured film, while one laboratory's films and two Te-rich glasses mostly read high. It followed the changes among bulk Ge–Ga–Se glasses, but among like tellurides it did worse than assuming none. Other temperatures are unchecked, and many such glasses soften or crystallise below 600 K.", "at_300_k_w_per_m_k": 0.151, "along_x_y_and_z_at_300_k_w_per_m_k": [0.149, 0.145, 0.16], "by_temperature_w_per_m_k": {"100 K": 0.142, "150 K": 0.148, "200 K": 0.15, "250 K": 0.151, "300 K": 0.151, "400 K": 0.152, "500 K": 0.152, "600 K": 0.152}}, "dielectric_response": {"method": "Perturbation theory in r²SCAN+rVV10 by our DFT code, on one shifted k-point, with the ions' part from the harmonic modes at Γ. One soft mode can dominate that part in a cell.", "known_error": "These weren't checked against measurements, and defect levels in a quenched cell's gap can inflate them. In 99 chalcogenide cells the electronic constant was a median 6% above that of a method in VASP, and the static one 9%. In this cell, the program warned that the k-points may be too few for this response.", "electronic_dielectric_constant": 21.5, "static_dielectric_constant": 48.7, "mean_born_charges_e": {"Ge": 2.3, "Sn": 3.29, "Te": -1.54}}, "notes_on_the_results": {"remarks": ["2 of the 6 melts showed Bragg peaks at first, and ended amorphous only when cooled again, faster."]}, "run_times": ["r²SCAN+rVV10 relaxation, perturbation theory with a field and Allen–Feldman sums in our DFT code (100 atoms): 3,009 s on 16 vCPUs (AMD EPYC)."]}